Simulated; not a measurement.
{"material": "amorphous Zr₇₄Al₁₈Si₈ oxide", "family": "amorphous high-κ oxides", "design": {"base": "Zr", "second": "Al", "second_percent": 18, "third": "Si", "third_percent": 8, "fourth": null, "fourth_percent": 0, "nitrogen": 0}, "nominal_atomic_percent": {"Al": 6.19, "O": 65.64, "Si": 2.75, "Zr": 25.43}, "method": "The learned potential PET-MAD-S 1.6 cooled 6 melts of about 99 atoms (starting temperature 3400 to 4000 K) at 75 to 88 K/ps, with its pressure corrected to DFT's, to 45% of their starting temperature, and then to 300 K in a few ps. r²SCAN+rVV10 then relaxed each glass's atoms and volume at 0 K. Springs kept the hot anions from pairing. So fast a quench leaves more disorder than a real glass has, and the composition may really crystallise or unmix. VASP then calculated the cells in r²SCAN+rVV10 at one k-point, without spin. A cell counts as relaxed if no force is over 0.15 eV/Å. A learned potential proposes how the ions follow a strain or a field, and directions in which it slides are pinned. That can leave one cell's modulus a fifth too high. The moduli are Voigt's averages, an upper bound. Neighbours are counted within 1.32 times the cation's usual distance to its three nearest anions, and their means are over the cations. The mean bond length averages each kind of bond's median. The formation energy is from the elements' crystals and molecules, whose runs had their own cutoff and k-meshes, with no correction. The electrons' responses are plain r²SCAN's. The spectrum is of independent electrons on a finer mesh, with the empty bands raised by HSE06's shift. Tauc's line is fitted where α is 30,000 to 200,000 per cm, and no gap is given where it ends well below the cells' lowest transitions. The index is at 633 nm, from ε∞ in a finite field, with that spectrum's dispersion.", "check_against_measurements": {"summary": "Against measurements on dense films and bulk glasses of oxides and oxynitrides, this method's mean error, and its root-mean-square error in a change, were: density 1% low and 5% (45 cases); Young's modulus 18% low and 21% (29 cases); index 1% high and 3% (34 cases); dielectric constant κ 3% low and 37% (76 cases); Tauc gap 13% low and 23% (31 cases, and 1 with no value). Over amorphous materials of all sorts, they were 1% high and 2% for 50 bond lengths, and 1% high and 13% for 53 coordination numbers. No formation energy or thermal conductivity was compared.", "properties": {"density": {"bar": "met", "least_change_taken_as_resolved": "12%"}, "Young's modulus": {"bar": "missed, with an error in a change of 21% (23% among films), against a bar of 11% and 64% for predicting no change", "least_change_taken_as_resolved": "26%"}, "refractive index": {"bar": "missed, with an error in a change of 4.1% among films, against a bar of 3.5% and 19% for predicting no change", "least_change_taken_as_resolved": "7%"}, "dielectric constant κ": {"bar": "missed, with an error in a change of 37% (45% among films), against a bar of 15% and 90% for predicting no change", "least_change_taken_as_resolved": "57%"}, "Tauc gap": {"bar": "missed, with an error in a change of 23%, against a bar of 9% and 39% for predicting no change", "least_change_taken_as_resolved": "26%"}, "mean bond length": {"bar": "missed, with an error in a change of 2.7% among films, against a bar of 2% and 22% for predicting no change", "least_change_taken_as_resolved": "4%"}, "mean coordination number": {"bar": "missed, with an error in a change of 13% (15% among films), against a bar of 10% and 69% for predicting no change", "least_change_taken_as_resolved": "17%"}}}, "known_limit": "In the comparison with measurements, five of nine films with much La or Zr had a calculated κ of 1.6 to 1.8 times the measured one, though two of LaLuO₃ had a third too little. So a rise in κ that comes from adding either may not be real.", "density_g_per_cm3": {"mean": 4.911, "standard_error": 0.071, "cells": 6}, "youngs_modulus_gpa": {"mean": 141.24, "standard_error": 9.192, "cells": 5}, "refractive_index": {"mean": 2.077, "standard_error": 0.018, "cells": 4}, "static_dielectric_constant": {"mean": 20.311, "standard_error": 0.971, "cells": 4}, "tauc_gap_ev": {"mean": 5.202, "standard_error": 0.054, "cells": 4}, "mean_coordination": {"mean": 5.966, "standard_error": 0.092, "cells": 6}, "mean_bond_length_angstrom": {"mean": 2.065, "standard_error": 0.005, "cells": 6}, "formation_energy_ev_per_atom": {"mean": -3.524, "standard_error": 0.008, "cells": 6}, "reuss_lower_bound_on_youngs_modulus_gpa": 131.67, "neighbours": {"Al": {"O": {"number": 4.583, "median_distance_angstrom": 1.802}}, "O": {"Al": {"number": 0.423, "median_distance_angstrom": 1.802}, "Si": {"number": 0.174, "median_distance_angstrom": 1.636}, "Zr": {"number": 2.523, "median_distance_angstrom": 2.138}}, "Si": {"O": {"number": 4.0, "median_distance_angstrom": 1.636}}, "Zr": {"O": {"number": 6.517, "median_distance_angstrom": 2.138}}}, "spectrum": {"note": "Near and below the gap it includes the defect states that so fast a quench leaves.", "photon_energy_ev": [4.2, 4.7, 5.2, 5.7, 6.2, 6.7, 7.2, 7.7, 8.2], "epsilon_2": [0.0, 0.0, 0.026, 0.406, 1.467, 3.158, 4.263, 4.847, 4.982]}, "notes_on_the_results": {"remarks": ["Cell 3 gave no elastic constants. They came out unstable, which this method's noise can cause.", "HSE06's highest filled and lowest empty levels at Γ, which may be a defect's, lie 5.02, 5.31, 4.99, 5.02 eV apart in the cells. It puts the six levels on each side of the gap 1.15 eV further apart, on average, than r²SCAN does.", "Tauc's line is fitted to the cells' mean r²SCAN spectrum of independent electrons, raised by that much, where α is 30,000 to 200,000 cm⁻¹. α first reaches 10,000 cm⁻¹ at 5.40 eV and 100,000 cm⁻¹ at 6.00 eV.", "The cells' own indices are 2.079, 2.024, 2.095, 2.107, and those cells' mean density is 4.958 g/cm³."]}, "run_times": ["melt and quench on the learned potential PET-MAD-S 1.6 (with VASP's single points, to correct its pressure), 6 runs (99 atoms): 6,350 to 8,749 s each on 4 vCPUs (AMD EPYC).", "r²SCAN+rVV10 relaxation in VASP, 6 runs (99 atoms): 338 to 630 s each on 16 vCPUs (AMD EPYC, Intel Xeon).", "r²SCAN response to a field in VASP, 4 runs (99 atoms): 856 to 2,038 s each on 16 vCPUs (AMD EPYC, Intel Xeon).", "r²SCAN+rVV10 force constants in VASP, 4 runs (99 atoms): 394 to 932 s each on 16 vCPUs (AMD EPYC, Intel Xeon).", "r²SCAN+rVV10 elastic constants in VASP, 5 runs (99 atoms): 707 to 1,037 s each on 16 vCPUs (AMD EPYC, Intel Xeon).", "HSE06 levels in VASP, 4 runs (99 atoms): 214 to 314 s each on 16 vCPUs (AMD EPYC, Intel Xeon).", "r²SCAN optical spectrum in VASP, 4 runs (99 atoms): 709 to 867 s each on 16 vCPUs (AMD EPYC).", "r²SCAN+rVV10 elastic constants in VASP, with no result: 972 s on 16 vCPUs (AMD EPYC)."]}